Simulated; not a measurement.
{"formula": "BaPtAs2", "space_group": "Cmcm", "property": "electron–phonon coupling and superconductivity", "method": {"name": "Harmonic phonons and their coupling to the electrons by linear response in PBEsol, with spin–orbit coupling, and then the isotropic Eliashberg equations, with an assumed μ* of 0.13, the conventional value (arXiv:cond-mat/9604124), which we take at the phonons' root mean square energy", "program": "dft", "known_error": "In our tests on 11 heavy superconductors it gave 0.4 to 3.4 times the measured transition temperatures, and typically 0.8 times."}, "notes": ["The mesh of phonons stands for a supercell 11 Å wide. The electrons' smearing of 0.4 eV, with which the phonons were calculated, can hide a weak charge-density wave. For the sums over the Fermi surface, the phonons and their coupling were interpolated onto a much denser mesh.", "Our own script gets the gap at 0 K, which is Δ and not 2Δ, from the isotropic transition by Mitrović's fit, the coherence length from that gap, and the penetration depth from λ and the plasma energy, as means over directions for a crystal without defects.", "It's in PBEsol since we don't run r²SCAN's linear response with spin–orbit coupling."], "caution": "Some of these results are doubtful; see the notes after them.", "values": {"electron_phonon_coupling_lambda": 0.51, "lambda_by_the_element_that_moves": {"Ba": 0.12, "Pt": 0.13, "As": 0.25}, "three_lowest_branches_share_of_lambda_percent": 17, "most_strongly_coupled_share_of_the_zone_that_gives_half_of_lambda_percent": 41, "superconducting_temperature_K": 0.95, "superconducting_temperature_at_other_mu_star_K": {"0.10": 1.6, "0.16": 0.5}, "superconducting_temperature_anisotropic_K": 1.1, "superconducting_temperature_by_mcmillans_formula_K": 1.1, "superconducting_temperature_by_allen_and_dynes_formula_K": 1.1, "superconducting_gap_meV": 0.14, "gap_spread_percent": 66, "london_penetration_depth_nm": 66, "coherence_length_nm": 570, "sommerfeld_coefficient_with_phonon_enhancement_mJ_per_K2_per_mol_of_formula_units": 4.7, "states_of_both_spins_at_fermi_level_per_eV_per_atom": 0.33, "plasma_energy_eV": 3.7, "root_mean_square_fermi_speed_1e6_m_per_s": 0.59, "coupling_weighted_logarithmic_mean_phonon_energy_meV": 12, "coupling_weighted_root_mean_square_phonon_energy_meV": 14, "lambda_times_mean_square_phonon_energy_meV2": 98, "phonon_energy_below_which_half_of_lambda_lies_meV": 11, "highest_phonon_energy_meV": 27}, "structure": {"cell": {"a": 4.708, "b": 17.192, "c": 4.647}, "sites": [["Ba", "4c", 0, 0.1049, 0.25], ["Pt", "4c", 0, 0.3114, 0.25], ["As", "4c", 0, 0.4612, 0.25], ["As", "4c", 0, 0.7495, 0.25]], "relaxed_in": "r²SCAN", "starting_structure": "a calculated one from the Materials Project"}, "ground_state": {"method": "r²SCAN", "program": "dft", "energy_above_hull_meV_per_atom": 27, "magnetic_order": "none"}, "notes_on_the_results": {"notes": ["The values aren't for the structure given, but for the one to which it relaxes again in PBEsol without spin–orbit coupling, where its volume is 3.3% smaller.", "The anisotropic transition temperature is from equations that let the gap vary over the Fermi surface, and follow the density of states away from the Fermi level. At a quarter of that temperature, the middle 90% of the states at the Fermi level have gaps of 0.10 to 0.20 meV, a spread of 66% of their mean.", "With an eighth of the points on the mesh for the Fermi surface, λ comes out within 1%, and the transition within 0.1 K. The full mesh's density of states is within 3% of the converged one. The phonons' own mesh wasn't refined. The phonons were calculated directly at none of the wavevectors that would double the primitive cell, so an instability there could be missed."]}, "run_times": {"this_property": ["PBEsol single point, 2 runs (8 atoms): 8 s (48 k-points) and 20 s (512 k-points) on 4 vCPUs (Intel Xeon).", "PBEsol relaxation (8 atoms, 224 k-points, 6 steps): 14 s on 4 vCPUs (AMD EPYC).", "PBEsol+SOC DFPT electron–phonon coupling with its ground state, Boltzmann resistivity and Eliashberg equations (8 atoms, 243 k-points, 9-point q-mesh, 4,608-point fine k- and q-mesh): 76 min on 60 vCPUs (Intel Xeon).", "Together these used 76 vCPU-hours."]}}